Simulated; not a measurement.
{"formula": "C9H11N3O2", "space_group": "P-1", "property": "refractive index and optical absorption", "method": {"name": "r²SCAN+rVV10 by independent particles, moved to HSE06's gap, without excitons, local fields, phonons or spin–orbit coupling", "program": "dft", "known_error": "In our tests on three crystals of molecules or rare-gas atoms the refractive index was 6 to 9% too high, partly because their relaxed cells are denser than the measured ones."}, "notes": ["Local fields, which are strong in a molecule or a molecular ion, would lower the index most along its bonds, and can halve the birefringence, though they hardly changed a carbonate's.", "The onsets rest on HSE06's gap, which is too narrow in such crystals, and leave out excitons, which lower a real edge and so take back much of that error, or reverse it. In our two tests, that gap lay 0.3 and 0.4 eV above the measured edge of absorption.", "Coordinates of k are in the reciprocal axes of the conventional cell.", "The remaining notes are on the crystal's structure and ground state.", "In a crystal of molecules, the gap in r²SCAN+rVV10 was typically 35 to 45% narrower than by G₀W₀ in our tests."], "caution": "Some of these results are doubtful; see the notes after them.", "structure": {"cell": {"a": 4.781, "b": 9.27, "c": 10.331, "alpha": 77.85, "beta": 78.32, "gamma": 83.48}, "sites": [["C", "2i", 0.0626, 0.2966, 0.3322], ["C", "2i", 0.08, 0.7586, 0.0726], ["C", "2i", 0.0857, 0.812, 0.4196], ["C", "2i", 0.1485, 0.7494, 0.1953], ["C", "2i", 0.15, 0.2589, 0.4709], ["C", "2i", 0.1608, 0.1433, 0.9601], ["C", "2i", 0.1703, 0.5888, 0.6748], ["C", "2i", 0.2143, 0.0639, 0.7431], ["C", "2i", 0.2425, 0.6729, -0.029], ["H", "2i", -0.0034, 0.1992, 0.3053], ["H", "2i", 0.1106, 0.594, 0.9511], ["H", "2i", 0.13, 0.9187, 0.4369], ["H", "2i", 0.2059, 0.3588, 0.4971], ["H", "2i", 0.2449, 0.3354, 0.2549], ["H", "2i", 0.2846, 0.741, 0.4158], ["H", "2i", 0.323, 0.6747, 0.2282], ["H", "2i", 0.3117, 0.7468, 0.875], ["H", "2i", 0.3406, 0.1822, 0.4632], ["H", "2i", 0.4322, 0.6133, 0.0052], ["H", "2i", 0.4663, 0.9894, 0.8868], ["O", "2i", 0.2467, 0.1268, 0.0683], ["O", "2i", 0.3309, 0.9802, 0.6677], ["N", "2i", 0.0076, 0.8327, 0.2863], ["N", "2i", 0.2959, 0.0636, 0.8632], ["N", "2i", 0.3543, 0.4966, 0.6787]], "relaxed_in": "r²SCAN+rVV10", "starting_structure": "a measured one from the Crystallography Open Database"}, "values": {"refractive_index_at_long_wavelengths": 1.7, "electronic_permittivity": 2.89, "refractive_index_at_589_nm": 1.73, "refractive_index_at_589_nm_by_polarisation": {"at 46° from b": 1.51, "at 47° from b": 1.8, "at 11° from c": 1.88}, "birefringence_at_long_wavelengths": 0.325, "birefringence_at_589_nm": 0.372, "abbe_number": 28, "onset_of_direct_absorption_at_1_per_μm_eV": 4.52, "onset_above_band_gap_eV": 0.02, "onset_of_direct_absorption_at_10_per_μm_eV": 4.53, "direct_absorption_at_589_nm_per_μm": 0, "efficiency_of_an_ideal_solar_cell_0.5_μm_thick_by_direct_absorption_percent": 0.0}, "ground_state": {"method": "r²SCAN+rVV10", "program": "dft", "energy_above_hull_meV_per_atom": 165, "magnetic_order": "none"}, "notes_on_the_results": {"notes": ["Every transition is moved up by 0.88 eV, which makes the least direct gap 4.52 eV, as in HSE06. The band gap in HSE06 is 4.50 eV, and without phonons nothing is absorbed between the two.", "The transition across r²SCAN+rVV10's least direct gap, at a point near k = (0.13, 0.34, −0.35), is weak: its Kane energy 2|p|²/m is 0.83 eV, as a mean over polarisations. The first transition at that point whose mean Kane energy is 1 eV or more lies 1.38 eV higher. But absorption is strong just above that gap, so the transition across the least direct gap doesn't describe the edge.", "Some polarisation reaches 1 per μm at 4.52 eV, but from 5.21 to 5.53 eV none does, and only at 5.95 eV do they all. The first polarisation lies at 12° from c and the last at 54° from b, 73° apart. In between, the strongest absorption falls back to 0.00 per μm, at 5.21 eV.", "Up to 12 eV, the mean ε₂, smoothed by 0.1 eV, has peaks of 2.9 at 4.7 eV, 2.3 at 6.0 eV, 3.1 at 7.4 eV and 3.6 at 8.9 eV.", "A weaker band lies below the main absorption, and the onset at 1 per μm may be either's.", "The remaining notes are on the crystal's structure and ground state.", "Its volume ends 8% smaller than in the measured structure from which it began. The calculation leaves out thermal and zero-point expansion."]}, "run_times": {"this_property": ["HSE06 single point with band energies (50 atoms, 12 k-points, bands at 6 k-points): 33 s on 16 vCPUs (Intel Xeon).", "r²SCAN+rVV10 single point with independent-particle optics (50 atoms, 48 k-points, 12-point k-mesh for the optics, 187 bands, k·p interpolation between the k-points): 55 s on 16 vCPUs (Intel Xeon).", "r²SCAN+rVV10 single point with independent-particle optics (50 atoms, 48 k-points, 1 k-point for the optics, 73 empty bands): 32 s on 16 vCPUs (Intel Xeon).", "Together these used 32 vCPU-minutes."]}}